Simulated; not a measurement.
{"formula": "YCl3", "space_group": "P-31c", "property": "refractive index and optical absorption", "method": {"name": "r²SCAN+rVV10 by independent particles, moved to HSE06's gap, without excitons, local fields, phonons or spin–orbit coupling", "program": "dft", "known_error": "In our tests on 54 crystals with direct gaps over 1.2 eV, it missed the refractive index measured below the gap by 3% on average, while Abbe numbers were about a quarter too high, and absorption near the edge was often only half the measured."}, "notes": ["Local fields would lower the index and the absorption most for light polarised perpendicular to its layers. In our tests on four layered semiconductors, that index less the one within the layers was 0.2 to 0.6 too high, so a large birefringence may be half the real one, and a small one many times too small or of the wrong sign.", "The onsets rest on HSE06's gap, which is too narrow in such halides, and leave out excitons, which lower a real edge and so take back part of that error. In our tests on five, that gap lay from 1.5 eV under the measured edge of absorption to 0.3 above it.", "Coordinates of k are in the reciprocal axes of the conventional cell.", "The remaining notes are on the crystal's structure and ground state.", "The gap of a halide in r²SCAN+rVV10 is typically 25 to 35% too narrow, by our tests."], "structure": {"cell": {"a": 6.829, "c": 11.842}, "sites": [["Y", "2a", 0, 0, 0.25], ["Y", "2c", "1/3", "2/3", 0.25], ["Cl", "12i", 0.0254, 0.3335, 0.1259]], "relaxed_in": "r²SCAN+rVV10", "starting_structure": "a calculated one from the Open Quantum Materials Database"}, "values": {"refractive_index_at_long_wavelengths": 1.73, "electronic_permittivity": 2.98, "refractive_index_at_589_nm": 1.75, "refractive_index_at_589_nm_by_polarisation": {"across c": 1.77, "along c": 1.73}, "birefringence_at_long_wavelengths": 0.029, "birefringence_at_589_nm": 0.031, "abbe_number": 38, "onset_of_direct_absorption_at_1_per_μm_eV": 6.28, "onset_above_band_gap_eV": 0.24, "onset_of_direct_absorption_at_10_per_μm_eV": 6.42, "direct_absorption_at_589_nm_per_μm": 0, "efficiency_of_an_ideal_solar_cell_0.5_μm_thick_by_direct_absorption_percent": 0.0}, "ground_state": {"method": "r²SCAN+rVV10", "program": "dft", "energy_above_hull_meV_per_atom": 29, "magnetic_order": "none"}, "notes_on_the_results": {"notes": ["Every transition is moved up by 0.91 eV, which makes the least direct gap 6.28 eV, as in HSE06. The band gap in HSE06 is 6.04 eV, and without phonons nothing is absorbed between the two.", "The transition across r²SCAN+rVV10's least direct gap, at a point near k = (0.43, 0, 0), is weak: its Kane energy 2|p|²/m is 0.05 eV, as a mean over polarisations (0.03 across c and 0.10 along c). The first transition at that point whose mean Kane energy is 1 eV or more lies 0.33 eV higher.", "The polarisations' onsets lie close together: their spread, from where one reaches 1 per μm to where all do, is 0.02 eV.", "Up to 13 eV, the mean ε₂, smoothed by 0.1 eV, has peaks of 4.2 at 6.9 eV, 5.8 at 9.2 eV and 4.1 at 10.6 eV.", "The remaining notes are on the crystal's structure and ground state.", "The crystal lies 29 meV per atom above another structure of this formula, one from our own calculations in space group Cmcm."]}, "run_times": {"this_property": ["HSE06 single point with band energies (16 atoms, 12 k-points, bands at 5 k-points): 29 s on 16 vCPUs (Intel Xeon).", "r²SCAN+rVV10 single point with independent-particle optics (16 atoms, 48 k-points, 168 bands, k·p interpolation between the k-points): 87 s on 4 vCPUs (Intel Xeon).", "r²SCAN+rVV10 single point with independent-particle optics (16 atoms, 48 k-points, 1 k-point for the optics, 66 empty bands): 41 s on 4 vCPUs (Intel Xeon).", "Together these used 16 vCPU-minutes."]}}